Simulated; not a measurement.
{"formula": "BiMg2VO6", "space_group": "Pnma", "property": "the electronic and static permittivities, Born charges and optical vibrations at Γ", "method": {"name": "the dielectric response, starting from the crystal as relaxed in r²SCAN+D3", "program": "our DFT code", "run_in": "r²SCAN+D3", "as_run": ["Our DFT code calculated the response to a field and the vibrations at Γ by perturbation theory in r²SCAN+D3, for the relaxed crystal."], "by_quantity": ["birefringence: r²SCAN+D3, of the electrons alone, at long wavelengths; in size", "refractive index: r²SCAN+D3, of the electrons alone, at long wavelengths"], "in_general": "Perturbation theory gives the electronic permittivity and, except in most magnets, the Born charges. Where it can't take the ground state's functional, another stands in. Harmonic vibrations give the ions' part. Against measurements, r²SCAN's electronic permittivity was typically 5% off (HSE06's 2%), at worst 31% high or 66% low, and the top frequency 3%. Across 120 crystals, r²SCAN's static permittivity was typically 4% off below 20, and 21% above. Our DFT code gives the electrons' response and force constants. A repeat uses VASP. Our own scripts take slopes where runs give only forces or Berry phases, impose symmetry and sum rules, find the modes, and apply Gonze and Lee's formulas."}, "notes": ["Our DFT code calculated the response to a field and the vibrations at Γ by perturbation theory in r²SCAN+D3, for the relaxed crystal."], "values": {"electronic_permittivity": 3.81, "static_permittivity": 12.2, "refractive_index": 1.951, "birefringence": 0.142, "lowest_optical_vibration_at_Γ_in_cm⁻¹": 36, "highest_vibration_at_Γ_without_the_longitudinal_shift_in_cm⁻¹": 981, "highest_vibration_at_Γ_with_the_longitudinal_shift_in_cm⁻¹": 981}, "structure": {"cell": {"a": 12.149, "b": 5.434, "c": 7.881}, "sites": [["Bi", "4c", 0.0937, 0.25, 0.0126], ["Mg", "4c", 0.4066, 0.25, 0.1871], ["Mg", "4c", 0.4167, 0.25, 0.8014], ["V", "4c", 0.1982, 0.25, 0.4793], ["O", "4c", 0.2574, 0.25, 0.2862], ["O", "4c", 0.2945, 0.25, 0.6331], ["O", "8d", 0.0072, 0.503, 0.8298], ["O", "8d", 0.1165, 0.5088, 0.4932]], "relaxed_in": "r²SCAN+D3", "starting_structure": "a calculated one from the Materials Project"}, "notes_on_the_results": {"notes": ["Electronic permittivity ε∞, with the ions held: 3.64 along a, 4.17 along b and 3.61 along c, with a mean of 3.81. Well below the gap and above the vibrations, the mean gives a refractive index of 1.951, and the birefringence is 0.142.", "Born charges in e, as means over directions, with their range over an element's sites: Bi +3.48, Mg +2.35 to +2.36, V +3.49, O −2.09 to −1.74.", "Static permittivity, with the ions free and the cell held: 8.41 along a, 18.1 along b and 10.0 along c, with a mean of 12.2. Of the 8.36 that the ions add to the mean, 2.27 comes from the vibration at 65 cm⁻¹ (kinetic energy 55% O, 28% Bi and 15% V), 1.19 from that at 301 cm⁻¹ (82% O and 17% Mg) and 0.77 from that at 92 cm⁻¹ (58% O, 22% Bi and 20% V). The lowest vibration that adds 0.1 or more is at 62 cm⁻¹ (79% Bi and 12% O), and adds 0.10. The polar vibrations' mean frequency, weighted by what each adds and taken over inverse squares, is 103 cm⁻¹.", "Optical vibrations at Γ, without the longitudinal shift, run from 36 to 981 cm⁻¹, and number 117. The lowest one's kinetic energy is 60% Bi and 29% O, and the highest one's 78% O and 20% V. With the field that a long polar wave brings, the polar vibrations reach 975 cm⁻¹ at most, so the highest frequency is still the 981 of one that isn't polar."]}, "run_times": {"this_calculation": ["Our DFT code, r²SCAN+D3 DFPT Γ-point phonons, permittivity and Born charges with their ground state (40 atoms, 24 k-points, further k-points of its own for the field's response): 2.1 min on 16 vCPUs (AMD EPYC)."]}}